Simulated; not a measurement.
{"property": "adsorption energy", "adsorbate": "SiMe3(NMe2)", "adsorbate_name": "(dimethylamino)trimethylsilane", "adsorbate_formula": "C5H15NSi", "surface": "bare Pd(111)", "series": ["Adsorption of trimethylsilyl compounds, Me3SiX, on bare Pd(111), changing the group X", "Adsorption of SiMe3(NMe2) on the close-packed faces of bare metals, changing the metal"], "definition": "The energy of the slab with one adsorbate, less those of the relaxed clean slab and the free adsorbate, so that a negative one means binding. It has no zero-point, thermal or spin–orbit term.", "method": "Plane-wave PAW DFT, with a dipole correction and Gaussian smearing of 0.2 eV, extrapolated to none. r²SCAN+rVV10 relaxed the slabs at a cutoff of 570 eV with a shifted 2×2 mesh, and their energies are single points with a shifted 3×3 mesh. rev-vdW-DF2 and vdW-DF2 each relaxed the lowest structure and its references again, with no search of its own (so a looser form may be lower in it) and with the slab scaled to its own lattice, at 510 eV (570 for vdW-DF2). The free adsorbate is in a box, at Γ with 0.01 eV of smearing, relaxed from a conformer that the learned potential OrbMol chose. The DFT code's cutoffs are the middle of a smooth edge, and its single points have its search for lower electronic states. The slab's runs have no spin, though r²SCAN+rVV10 would lower the clean one's free energy at this smearing by 0.43 eV by making it magnetic, which is probably an artefact.", "slab": "The slab was cut from the bulk crystal, with 4 atomic layers. The lowest 2 are held at the bulk's places. Its cell has 64 Pd, and one adsorbate on one side, which is 0.95 per nm².", "search": "The learned potential PET-MAD with D3 and another learned potential proposed poses from 240 starts and 48 further moves. DFT took a few steps in 10 trials, and went on to relax 4. The search was for the whole molecule, and didn't look for its reactions, whose products may lie much lower. Starts were put in contact, so a barrier may lie between the gas and a structure here.", "known_errors": "Against 16 measured energies of NH₃ and small organic molecules on Cu, Ag, Au and Pt, r²SCAN+rVV10 failed our check. It missed them by 0.22 eV on average (31% of their mean), always binding too strongly, and changes between like cases by 0.22 eV (42%). The other methods' errors in the energies were 11% in rev-vdW-DF2, 34% in vdW-DF2 and 55% in RPBE (4 cases). None of those adsorbates had Si. Against the RPA on its own structures, on Cu, Ru, Mo and TiN, r²SCAN+rVV10 bound molecules more strongly by 0.42 eV on average (44%, in 38 cases), and atoms and radicals by 0.45 eV (12%, in 17). rev-vdW-DF2 did so by 21% and 13%. In 70 random cases, two searches that were at least as thorough as this one differed by over 0.05 eV in five (by up to 1.2 eV, or about 50%), and in a sixth only one of them found a minimum with the molecule whole. So a lower structure is missed in a few per cent or more. In 25 cases, 1.3 to 2 times the area moved the energy by 0.02 eV on average (1%), and 0.19 at most. On ten metallic faces two more held layers moved CO's and O's energies by 0.06 eV on average (2%), and by 0.13 at most.", "adsorption_energy_eV": {"r²SCAN+rVV10": -1.54, "rev-vdW-DF2": -1.21, "vdW-DF2": -0.89}, "agreement": "The 3 functionals agree on the sign. They span 0.65 eV, or 42% of r²SCAN+rVV10's value.", "log10_of_the_desorption_rate_per_s": {"about": "Only an estimate, which takes the binding energy for the barrier. Its prefactor of 1e16 per second is assumed, and could be off by two or three powers of ten. Each 0.1 eV of error in the energy is about another, and r²SCAN+rVV10 mostly binds too strongly, so the true rate is probably higher, and may lie outside the range. A reaction may come first.", "150 °C": {"r²SCAN+rVV10": -2, "range_over_the_functionals": [-2, 5]}, "300 °C": {"r²SCAN+rVV10": 2, "range_over_the_functionals": [2, 8]}}, "in_r²SCAN+rVV10": {"geometry": {"about": "A bond here is a distance within 0.4 Å of the sum of two covalent radii, or 0.3 Å with H.", "binding": "Its N is bonded to 1 Pd of the surface.", "bonds_to_the_surface": {"adsorbate N (which had bonds to 2 C and 1 Si) to surface Pd": {"ang": [2.28], "bond_index_ICOBI": [0.26]}}, "height_of_its_lowest_N_over_the_outermost_Pd_ang": 2.45, "its_most_changed_bonds_free_and_adsorbed_ang": {"Si–N": [[1.735, 1.817]], "C–N": [[1.449, 1.479], [1.449, 1.478]], "Si–C": [[1.877, 1.859], [1.869, 1.859], [1.869, 1.876]]}, "angles_free_and_adsorbed_deg": {"at its bonded N": [[111.6, 120.0, 120.1], [107.9, 109.7, 110.3]]}, "largest_move_in_the_slab_but_for_H_ang": {"Pd": 0.19}, "shortest_distance_to_its_periodic_images_ang": 5.32}, "parts_of_the_energy_eV": {"straining_the_slab": 0.08, "straining_the_adsorbate": 0.25, "between_its_periodic_images_without_the_slab": -0.01, "joining_the_two_in_those_shapes": -1.86}, "rVV10's_term_within_the_whole_eV": -0.73, "bader_charges_e": {"net_on_the_adsorbate's_atoms": 0.15, "at_its_closest_bonds_before_and_after": {"adsorbate N (which had bonds to 2 C and 1 Si)": [-1.51, -1.36], "surface Pd": [-0.03, 0.1]}}, "dipole_of_the_free_adsorbate_debye": 0.21, "work_function_clean_and_covered_eV": [5.33, 3.96], "d_band_centre_of_the_clean_site_from_the_fermi_level_eV": {"Pd": -1.82}, "other_relaxed_structures": [{"binding": "2 of its H are each bonded to 1 Pd of the surface.", "closest_bonds": ["adsorbate H (which had bonds to 1 C) to surface Pd, 1.97 Å", "adsorbate H (which had bonds to 1 C) to surface Pd, 1.97 Å"], "energy_from_the_same_zero_eV": -1.2}], "structure": {"about": "In Å, from the slab's nearest atom, with z along the outward normal.", "cell_ang": [[11.004, 0.0, 0.0], [-5.502, 9.529, 0.0], [0.0, 0.0, 28.0]], "adsorbate": ["Si -1.66 0.63 3.41", "C -1.71 2.48 3.19", "H -2.50 2.94 3.79", "H -0.75 2.91 3.50", "H -1.87 2.78 2.14", "C -1.95 0.24 5.22", "H -1.23 0.81 5.81", "H -1.78 -0.82 5.45", "H -2.94 0.51 5.58", "C -0.03 -0.12 2.93", "H 0.67 -0.04 3.78", "H 0.45 0.43 2.10", "H -0.09 -1.17 2.65", "C -4.29 0.57 2.80", "N -3.02 -0.11 2.47", "C -3.17 -1.54 2.82", "H -4.25 1.62 2.50", "H -4.51 0.50 3.87", "H -5.12 0.09 2.25", "H -2.25 -2.09 2.60", "H -3.98 -1.99 2.22", "H -3.43 -1.66 3.88"], "nearest_atoms_of_the_slab": ["Pd 0.00 0.00 0.00", "Pd -1.39 2.40 0.00", "Pd -2.77 0.00 0.20", "Pd -4.16 -2.40 -0.02", "Pd -5.54 0.00 -0.02", "Pd -4.16 2.41 -0.01", "Pd -1.38 -2.40 0.00", "Pd 1.37 2.39 0.00", "Pd -2.77 4.77 0.01", "Pd 2.74 0.00 0.00", "Pd 1.36 -2.39 0.01", "Pd -0.02 4.77 0.00", "Pd -6.90 2.39 0.01", "Pd -6.90 -2.39 0.01", "Pd -2.77 -4.77 0.01"]}}, "as_the_other_functionals_relaxed_it": {"rev-vdW-DF2": {"lattice_longer_by_percent": 0.6, "bond_from_its_N_to_Pd_ang": 2.32}, "vdW-DF2": {"lattice_longer_by_percent": 5.1, "binding": "Its N is near enough to the surface's Pd for a long or partial bond.", "distance_from_its_N_to_Pd_ang": 2.6}}, "orbital_levels_from_the_vacuum_eV": {"about": "An empty level within 1.2 eV of the vacuum is left out.", "r²SCAN+rVV10": {"free_adsorbate": {"highest_filled": -4.97}}}, "runs_below": "They are those on the slab with its adsorbate, and any that ran out of memory. The references' had like inputs, and are left out with their warnings. The first steps were stopped after six on purpose, which the DFT code can call a failure.", "run_times": ["relaxations with a learned potential, and not DFT (86 atoms): 24 s on one shared H100.", "search for poses with the learned potential PET-MAD-S 1.6.0 and D3 (86 atoms): 902 s on 16 vCPUs (AMD EPYC).", "r²SCAN+rVV10 first steps from several poses in the DFT code, 3 runs (86 atoms): 571 to 1,370 s each on 8 vCPUs (AMD EPYC).", "r²SCAN+rVV10 relaxation, 4 runs (86 atoms): 190 to 577 s each on 8 vCPUs (AMD EPYC).", "r²SCAN+rVV10 single point, 2 runs (86 atoms): 495 to 925 s each on 8 vCPUs (AMD EPYC).", "rev-vdW-DF2 relaxation (86 atoms): 323 s on 8 vCPUs (AMD EPYC).", "rev-vdW-DF2 single point (86 atoms): 175 s on 8 vCPUs (AMD EPYC).", "vdW-DF2 relaxation (86 atoms): 896 s on 8 vCPUs (AMD EPYC).", "vdW-DF2 single point (86 atoms): 104 s on 16 vCPUs (AMD EPYC)."]}